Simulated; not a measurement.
{"material": "FeGe on InAlP₂(001)", "family": "semiconductors under one contact", "design": {"semiconductor": "InAlP2", "face": "(001)", "contact": "FeGe"}, "method": "Our DFT code. The contact is strained by up to 7% to fit the semiconductor's face, in up to eight orientations. For each, the learned potential PET-MAD searches where the two crystals end and how their outer atoms lie. Cells are ranked by its interface energy plus its energy for straining 1 nm of the contact. The lowest four, of those within 0.4 J/m² of the lowest, are relaxed in r²SCAN with PAW at 480 eV. Each alternates semiconductor and contact, with no vacuum and two interfaces, which are searched separately. Unless the face is polar, its barrier is the mean of the two. The electrostatic potential in the semiconductor's middle places the bulk's HSE06 band edges against r²SCAN's Fermi level, and the result is the mean over the cells. A cell's k-mesh is shifted to leave out the zone's centre and its other high-symmetry points, so that r²SCAN's narrow gap holds the Fermi level back less. VASP supplied the edges' small steps from the k-mesh to the true extrema, and the valence edge's rise by spin–orbit coupling.", "check_against_measurements": {"summary": "The calculated electron barriers were compared with 84 published values, for cleanly laid metals and a few silicides on 16 semiconductors, and their difference between two semiconductors under one contact was 0.42 eV off (root mean square), or 0.38 eV without two partly finished cases. Diamond, SiC, GaN and ZnO were then set aside, as their barriers had been 0.6 to 1.2 eV off in separate checks of changing the contact, and on the other eleven it was 0.30 eV off, against 0.58 eV for predicting none, with barriers that were 0.16 eV too low on average, and nearly 0.4 eV on ZnS, ZnTe and CdTe. The difference between two contacts on one III–V crystal was worse than predicting none, and so was that between two nitrides or other such compounds on Si or Ge. On Ge, counting a later comparison, six of the seven contacts that were calculated under 0.35 eV measure 0.49 to 0.60. The ordered alloys, InAs, GaSb, AlSb, AlP, BP, BAs, BeTe, CdSe, the polar faces of CdS, compound contacts on any of these but Si and Ge, hole barriers, interface energies and the effect of changing the face are unchecked.", "properties": {"electron barrier": {"bar": "missed, with an error in a change of 0.42 eV, against a bar of 0.40 and 1.50 for predicting no change, once two partly finished cases are counted", "least_change_taken_as_resolved": "0.45 eV"}}, "failed": {"a barrier's change between two contacts on one III–V crystal": "an error in a change of 0.22 eV, against a bar of 0.40 and 0.17 for predicting no change", "a barrier's change between two nitrides or other such compounds on Si or Ge": "an error in a change of 0.36 eV, against a bar of 0.40 and 0.26 for predicting no change"}}, "no_result": "3 of its 4 cells gave no result, as their electrons didn't reach self-consistency, their distances or energies were impossible, or their runs were lost.", "run_times": ["structure search with the learned potential PET-MAD, 8 runs (172 to 213 atoms): 779 to 2,095 s each on 16 vCPUs (AMD EPYC).", "a step, with no result, 2 runs: 13,276 to 13,293 s each on 16 vCPUs (AMD EPYC).", "r²SCAN relaxation in our DFT code (192 atoms): 4,467 s on 16 vCPUs (AMD EPYC).", "r²SCAN single point in our DFT code (192 atoms): 418 s on 60 vCPUs (AMD EPYC).", "r²SCAN relaxation in our DFT code (193 atoms): 6,700 s on 16 vCPUs (AMD EPYC).", "r²SCAN single point in our DFT code, with no result: 17,464 s on 60 vCPUs (AMD EPYC)."]}